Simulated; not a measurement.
{"formula": "Rb2Sb4S7", "space_group": "P2_1/c", "property": "electric field gradients and quadrupole couplings", "method": {"name": "r²SCAN+rVV10", "program": "dft", "known_error": "In our tests on 74 crystals, 83 quadrupole couplings of various elements lay typically 10% from the measured ones, and within 25% four times in five, though small ones can be far off."}, "notes": ["The gradients are for atoms at rest. Vzz is the tensor's principal value of largest size. A coupling is the size of eQVzz/h, for the isotope's tabulated quadrupole moment Q (Stone, IAEA, INDC(NDS)-0833, 2021). A site's number counts its element's sites in the structure's order.", "Spin–orbit coupling is left out, which can move the gradients at and beside Sb. In our tests it moved some heavy elements' by next to nothing, and Bi's in Bi₂Se₃ by over half.", "The remaining notes are on the crystal's structure and ground state.", "A real form can lie above another if it is made at high pressure or temperature. DFT can also misrank two forms, as r²SCAN puts rutile above anatase, and hcp Co above bcc.", "The gap in r²SCAN+rVV10 is typically 20 to 30% too narrow, by our tests."], "caution": "The crystal's structure or ground state is in some doubt; see the notes after the results.", "values": {"sites": {"Rb": {"Vzz_1e21_V_per_m2": -2.69, "asymmetry": 0.3, "isotope": "87Rb", "quadrupole_coupling_size_MHz": 8.69, "highest_NQR_line_MHz": 4.41}, "Sb1": {"Vzz_1e21_V_per_m2": -25.2, "asymmetry": 0.44, "Vzz_axis": "at 38° to its shortest bond (to S)", "isotope": "121Sb", "quadrupole_coupling_size_MHz": 331, "highest_NQR_line_MHz": 95.9}, "Sb2": {"Vzz_1e21_V_per_m2": -24.1, "asymmetry": 0.34, "Vzz_axis": "at 37° to its shortest bond (to S)", "isotope": "121Sb", "quadrupole_coupling_size_MHz": 317, "highest_NQR_line_MHz": 92.9}, "S1": {"Vzz_1e21_V_per_m2": -13.8, "asymmetry": 0.1, "isotope": "33S", "quadrupole_coupling_size_MHz": 23.2, "highest_NQR_line_MHz": 11.6}, "S2": {"Vzz_1e21_V_per_m2": -13.1, "asymmetry": 0.75, "isotope": "33S", "quadrupole_coupling_size_MHz": 22.0, "highest_NQR_line_MHz": 12.0}, "S3": {"Vzz_1e21_V_per_m2": -12.7, "asymmetry": 0.77, "isotope": "33S", "quadrupole_coupling_size_MHz": 21.3, "highest_NQR_line_MHz": 11.7}, "S4": {"Vzz_1e21_V_per_m2": -13.7, "asymmetry": 0.49, "isotope": "33S", "quadrupole_coupling_size_MHz": 22.9, "highest_NQR_line_MHz": 11.9}}}, "structure": {"cell": {"a": 7.079, "b": 12.321, "c": 10.706, "beta": 128.38}, "sites": [["Rb", "4e", 0.1465, 0.0637, 0.3509], ["Sb", "4e", 0.3296, 0.1549, 0.0511], ["Sb", "4e", 0.4063, 0.6362, 0.6522], ["S", "2a", 0, 0, 0], ["S", "4e", 0.1723, 0.2284, 0.6494], ["S", "4e", 0.3188, 0.7003, 0.8261], ["S", "4e", 0.382, 0.5375, 0.2168]], "relaxed_in": "r²SCAN+rVV10", "starting_structure": "a measured one from the Crystallography Open Database"}, "ground_state": {"method": "r²SCAN+rVV10", "program": "dft", "energy_above_hull_meV_per_atom": 6, "magnetic_order": "none"}, "notes_on_the_results": {"notes": ["By Löwdin's projections, Sb1's p orbital along the axis of Vzz holds 1.00 electrons, and the two across it 0.76 each on average; Sb2's p orbital along the axis of Vzz holds 0.99 electrons, and the two across it 0.75 each on average. These counts move charge from anions to cations, so they compare only between sites with like neighbours, and to about 0.03 electron. In our tests such counts followed large changes of a gradient, but not always those of about 10%.", "The remaining notes are on the crystal's structure and ground state.", "The crystal lies 6 meV per atom above another structure of this formula, one built by analogy with a form of K₂Sb₄S₇, in space group C2/c."]}, "run_times": {"this_property": ["r²SCAN+rVV10 single point with electric field gradients (26 atoms, 60 k-points): 20 s on 16 vCPUs (AMD EPYC).", "r²SCAN+rVV10 single point (26 atoms, 60 k-points): 29 s on 16 vCPUs (AMD EPYC).", "Together these used 13 vCPU-minutes."]}}